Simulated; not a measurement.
{"formula": "Rb2Zn2AsP", "space_group": "P-6m2", "property": "point defect", "of": {"defect": "Al on Zn's site", "site": ["Zn", "1f", "2/3", "1/3", 0.5]}, "method": {"name": "r²SCAN+rVV10 supercell at one k-point, searched from several starting structures in PBEsol, corrected for its size, and set against HSE06's band edges", "program": "VASP 6.6.1, with our DFT code for the band edges and the permittivity, and pydefect 0.10.1 for the correction"}, "notes": ["Charges from +1 to −1 were calculated, in a supercell of 54 atoms whose images lie 10.8 Å apart. There, at one mean-value k-point, away from Γ, VASP relaxed twelve defect structures with PBEsol, and then, with r²SCAN+rVV10, the best at each charge that the defect held. A relaxation stops, often at its first step in the second functional, once it is predicted to gain under 4 meV more in the first or 8 meV in the second, and that gain is counted. One that runs out of steps may have up to 50 meV left. The size correction (after Kumagai and Oba) uses a static permittivity of 6.7 to 13.0 by axis. Of two sites it is on the one that is lowest at a charge of +1, by 0.00 eV in PBEsol. Its other charges were started only there, and on another site its levels may differ.", "Only the nearest neighbours are listed, so longer bonds may be left out."], "caution": "Some of these results are doubtful; see the notes after them.", "values": {"host_band_gap_eV": 1.18, "stable_charges": [1, 0], "transition_levels": [{"charges": "+1/0", "above_valence_band_eV": 0.93, "below_conduction_band_eV": 0.25}], "formation_energy_with_fermi_level_at_valence_band_top_eV": {"+1": 0.15, "0": 1.08, "-1": 2.67}, "formation_energy_with_fermi_level_in_mid_gap_eV": 0.74, "growth_for_these_energies": {"favours_the_defect": "most", "chemical_potentials_from_elements_at_0_K_eV": {"Al": -0.51, "Zn": -0.05}, "in_equilibrium_with": ["the phases into which the crystal would decompose, in its place", "solid RbZnP (structure by analogy)", "solid RbZn₁₃ from the Materials Project", "solid Rb₃Al₂P₃ (structure by analogy)", "solid RbZnAlP₂ from our own calculations"]}, "unpaired_electrons": {"+1": 0, "0": 1}, "capture_of_a_carrier": {"charge_before": 0, "captures": "hole", "zero_phonon_line_eV": 0.93, "relaxation_energy_eV": 0.44, "mean_phonon_energy_meV": 25, "huang_rhys_factor": 17.1, "classical_barrier_to_nonradiative_capture_eV": 0.14, "emission_peak_if_radiative_eV": 0.49, "emission_width_at_300_K_eV": 0.37}}, "structure": {"cell": {"a": 4.144, "c": 10.777}, "sites": [["Rb", "2g", 0, 0, 0.2472], ["Zn", "1c", "1/3", "2/3", 0], ["Zn", "1f", "2/3", "1/3", 0.5], ["As", "1d", "1/3", "2/3", 0.5], ["P", "1e", "2/3", "1/3", 0]], "relaxed_in": "r²SCAN+rVV10", "starting_structure": "a calculated one from the Open Quantum Materials Database"}, "ground_state": {"method": "r²SCAN+rVV10", "program": "our DFT code", "energy_above_hull_meV_per_atom": 7, "magnetic_order": "none"}, "notes_on_the_results": {"notes": ["Aligned by the mean electrostatic potential, HSE06's valence-band top lies 0.23 eV below r²SCAN+rVV10's, and its conduction-band bottom 0.14 eV above r²SCAN+rVV10's, whose gap is 0.81 eV with the supercell's settings. Unless it is said below, a deep level stays put while those edges move, so its depth changes by that edge's shift.", "No negative state was found to be stable in the gap (though the crossing (0/−1) lies only 0.41 eV inside the conduction band).", "At a charge of +1, it has 3 As at 2.40 Å, where Zn had 3 As at 2.39 Å. At a charge of 0, with one unpaired electron, it has 3 As at 2.44 Å, where Zn had 3 As at 2.39 Å, and lies 0.3 Å off the site.", "These energies put the crystal 7 meV per atom above its competing phases of other formulas, which is within the functional's error, so it is taken as level with them, which narrows the chemical potentials' range or fixes them.", "At a charge of 0 the defect can capture a hole from the valence-band top, which frees 0.93 eV. The atoms then move, by 3.1 amu^½ Å in mass-weighted distance, and give 0.44 eV to phonons, so the emission peaks at 0.49 eV. Of that relaxation, 0.07 eV is the correction for the cell's size, mostly for the ions' polarisation beyond it. The motion and its forces are only those within the cell. By the forces that set off that motion, the phonons' mean energy is 25 meV, and so the Huang–Rhys factor is 17. That makes the band 0.25 eV wide at half its height in the cold, and 0.37 eV at 300 K. The two states' parabolas cross 0.14 eV up, which is the classical barrier to capture without light. Any error in HSE06's gap passes into these energies. Stiff modes rule the phonons' mean energy, so the Huang–Rhys factor is a lower bound. In our tests in GaN, this method's emission peaks were 0.15 to 0.9 eV too low.", "These further numbers aren't settled. At a charge of 0 the search for a trapped electron found one that is bound by 0.32 eV, but only 18% of it lies on its leading atom. The distortion that traps the electron costs 0.45 eV, so that its light would peak at 0.41 eV.", "The remaining notes are on the crystal's structure and ground state.", "At its size, the gap in r²SCAN+rVV10 is typically 20 to 40% too narrow, by our tests, and can be under half the real one."], "on_the_method": {"known_error": "Twenty donors' levels were 0.15 eV from measured ones on average, but the seven deeper than 0.1 eV were 0.4 off and the worst 1.4; formation energies were 0.5 eV off for Schottky and Frenkel pairs, nearly all in halides, and a like calculation of neutral oxygen vacancies was 0.8 eV off."}}, "run_times": {"this_property": ["Our DFT code, r²SCAN single point, 2 runs (6 atoms): 12 s (324 k-points) and 13 s (108 k-points) on 4 vCPUs (Intel Xeon).", "Our DFT code, r²SCAN single point with band energies, 3 runs (6 atoms): from 11 s (192 k-points, bands at 3 k-points) to 33 s (192 k-points, bands at 87 k-points) on 4 vCPUs (Intel Xeon), summing to 56 s.", "Our DFT code, HSE06 single point with band energies (6 atoms, 147 k-points, bands at 1 k-point): 38 s on 16 vCPUs (Intel Xeon).", "Our DFT code, r²SCAN DFPT Γ-point phonons, permittivity and Born charges with their ground state (6 atoms, 192 k-points, 3,200-point k-mesh for the density and further k-points of its own for the field's response): 1.7 min on 16 vCPUs (Intel Xeon).", "pydefect, finite-size charge corrections, 17 runs: 2 to 4 s each on 4 vCPUs, summing to 40 s.", "Its runs, timed or not, include those on the perfect crystal, and any on an element, but not those behind its hull of competing phases."]}}